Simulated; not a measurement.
{"formula": "V2WFe", "space_group": "P4/mmm", "property": "orbital make-up of the electronic states", "method": {"name": "r²SCAN, with Löwdin's projections of the states", "program": "our DFT code", "known_error": "In our tests on 61 crystals, our DFT code and VASP agreed within 0.05 eV on a centre and 1 point on a share nine times in ten, but another choice of orbitals often changes a share by 10 to 60% of itself, and typically moves a centre by 0.1 eV, or by 0.3 for an early metal's d and 0.7 for a metal's p."}, "notes": ["Our DFT code projects the states on free atoms' orbitals, made orthogonal by Löwdin's method, and our own script averages over energy, so counts and shares are approximate.", "A shell's centre is the mean energy of the middle 80% of its filled states, over all its element's atoms, and its marks are the means around their 10% and 90% points. Its count includes its share of the bonds, so a formally empty shell has one too.", "Energies are from the Fermi level, and states are counted down to −12 eV, or −17 for V 3d and W 5d. A shell may have gaps between its marks, so its centre is a mean and needn't be a level. Weight in a distant band can pull a mark far out, and the centre too.", "Densities of states are of both spins, and are converged to about 5%, except beside narrow peaks and in dips. Those at the Fermi level are averaged over about 0.1 eV, so beside a steep edge they take in its tail.", "The rest of the states lies in shells that aren't named, such as most elements' outer s, or in no orbital, as between the atoms. Most metals' empty p shells aren't projected on, so their neighbours' counts and shares take in part of that weight.", "These states are calculated without spin–orbit coupling, which would split W 5d.", "The remaining notes are on the crystal's structure and ground state.", "r²SCAN puts the magnetic metals Cr, Fe and Co too low in energy beside many of their compounds, so one that has been made can seem unstable, most of all where that element is among its competing phases.", "r²SCAN can give a metal moments that are too large, or that the real one lacks, and can choose the wrong order."], "values": {"filled_shells": {"V 3d": {"electrons_per_atom": 3.9, "centre_eV": -2.01, "lower_mark_eV": -4.0, "upper_mark_eV": -0.6}, "W 5d": {"electrons_per_atom": 5.1, "centre_eV": -2.5, "lower_mark_eV": -4.4, "upper_mark_eV": -0.8}, "Fe 3d": {"electrons_per_atom": 6.7, "centre_eV": -2.73, "lower_mark_eV": -4.1, "upper_mark_eV": -1.0}}, "states_at_the_fermi_level_per_eV_per_atom": 0.64, "mean_states_per_eV_per_atom_in_ranges_from_the_fermi_level": {"−1.5 to 0 eV": 1.07, "−0.3 to 0 eV": 0.65, "0 to 0.3 eV": 0.68, "0 to 1.5 eV": 0.98}, "shares_at_the_fermi_level_percent": {"V 3d": 54, "W 5d": 16, "Fe 3d": 13, "the rest": 17}, "states_at_the_fermi_level_per_eV_per_atom_of_its_element": {"V 3d": 0.68, "W 5d": 0.4, "Fe 3d": 0.34}}, "structure": {"cell": {"a": 3.028, "c": 5.923}, "sites": [["V", "2g", 0, 0, 0.2564], ["W", "1c", 0.5, 0.5, 0], ["Fe", "1d", 0.5, 0.5, 0.5]], "relaxed_in": "r²SCAN", "starting_structure": "a calculated one from the Alexandria database"}, "ground_state": {"method": "r²SCAN", "program": "our DFT code", "energy_above_hull_meV_per_atom": 54, "magnetic_order": "ferrimagnetic"}, "notes_on_the_results": {"notes": ["Within 1.5 eV of the Fermi level the density of states, per eV and atom and averaged over about 0.1 eV, is highest (1.63) at the upper end of that range. Within 1.5 eV of the Fermi level it is lowest (0.63) at +0.05 eV."]}, "run_times": {"this_property": ["Our DFT code, r²SCAN single point with density of states (4 atoms, 864 k-points, 5,324-point k-mesh for the density of states, spin-polarised): 47 s on 4 vCPUs (AMD EPYC)."]}}